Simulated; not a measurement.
{"material": "P4₁2₁2 TeO₂(110) on Fm-3m NiSi₂(111)", "what": "A dielectric film's permittivity, and the inverse capacitance of its ideal interface, calculated in r²SCAN+rVV10", "check_against_measurements": "The interface capacitance from this method failed its check against measurements, so it is only an ideal, abrupt interface's and shouldn't be taken for a real device's. On six measured capacitors it did worse than guessing, being about 60 m²/F too low for two of amorphous Al₂O₃, for which sapphire stood in, and from 7 too low to 9 too high for the others. The permittivities were far better than guessing, but also missed the bars that were set beforehand: the static one through a few crystals with soft modes, and the electronic one narrowly.", "cell": {"method": "Both lattices are from r²SCAN+rVV10 in VASP, and the electrode is strained to fit the film. This is the pair's smallest fit, whose faces needn't be those that would grow. The learned potential PET-MAD, with D3's dispersion, relaxed 32 placings and chose the endings and how the two lie. r²SCAN+rVV10 in our DFT code then relaxed the stack to 0.01 eV/Å, within any symmetry that it nearly had, and with the electrode's last 3 Å held where that potential left it. The DFT runs have no spin. It wasn't searched for unstable modes, and nothing tests whether the two would react.", "film": {"bulk_lattice_lengths_A": [4.776, 4.776, 7.6], "atoms": 84, "thickness_between_outer_atoms_A": 24.7, "plane_at_the_interface_before_relaxing": "1 Te and 1 O"}, "electrode": {"bulk_lattice_lengths_A": [5.375, 5.375, 5.375], "atoms": 48, "thickness_between_outer_atoms_A": 10.7, "plane_at_the_interface_before_relaxing": "4 Si", "strain_in_the_plane": "+2.6% and −0.0%"}, "shortest_distance_across": "1.65 Å, from the electrode's Si to the film's O"}, "definitions": "The permittivity is along the film's normal. For a film of thickness t, 1/C per area is t/(ε ε₀) plus this one interface's inverse capacitance, and a capacitor's other interface adds its own. t counts from where the film would begin if all its atoms had the density of its middle, and each Å by which that plane is moved into the film adds 11.29/ε m²/F. A negative value only means that the film acts thinner than t. The added oxide thickness is the same quantity in Å of SiO₂. The electrode's imperfect screening is included. A small part of that, the Fermi level's rise within its bands, was worked out from its levels outside the program. Here t counts from 1.95 Å above the electrode's highest atom. Our DFT code's own output counts t from the input's dielectric_boundary, midway between the two sides, and lacks that small part, so it prints another value.", "with_relaxed_ions": {"method": "r²SCAN+rVV10, on 4×4 k-points with 0.15 eV of Gaussian smearing. A charged sheet over the film draws in 3×10¹² holes per cm², and the values come from a straight line through the potential's change in the film. The ions relax in its field, at 0 K, with the film free along its normal and in shear but clamped in its plane. Constant forces cancel those that the first relaxation left. Electrons were tried first, with frozen ions, and gave no value.", "program": "Our DFT code (PAW, 500 eV)", "known_error": "The permittivity was a median of 4% from measurements at room temperature, on 39 crystals, but four of the five measured above 30 came out 18 to 110% too high. The inverse capacitance failed its check, and in trials on about 40 stacks a thicker film, a tighter relaxation or an electrode's finer k-mesh moved it by up to 0.8 m²/F, but for one that then fell into another structure.", "warnings": ["Some of these results are doubtful; see the notes after them."], "errors_from_the_lines_bend_and_any_leak_alone": {"permittivity": 1.0, "inverse_capacitance_m2_per_F": 0.4}, "static_permittivity": 21.2, "inverse_interface_capacitance_m2_per_F": 0.1, "added_oxide_thickness_A": 0.0, "notes_on_the_results": {"warnings": ["The gate stack's results may be inaccurate because the permittivity varies by 5.9% near the middle of the film. Use a thicker film of one material."]}}, "with_frozen_ions": {"method": "r²SCAN+rVV10, on 4×4 k-points with 0.15 eV of Gaussian smearing. A charged sheet over the film draws in 3×10¹² holes per cm², and the values come from a straight line through the potential's change in the film. The ions are frozen. Electrons were tried first, with frozen ions, and gave no value.", "program": "Our DFT code (PAW, 500 eV)", "known_error": "The permittivity was 5% too high on average, against 36 measured crystals. This inverse capacitance wasn't compared with measurements. A k-mesh twice as fine moved it by up to 0.3 m²/F on ten electrodes. VASP repeated it within 0.5 on five of the six stacks that had a value in both codes.", "errors_from_the_lines_bend_and_any_leak_alone": {"permittivity": 0.04, "inverse_capacitance_m2_per_F": 0.2}, "electronic_permittivity": 5.02, "inverse_interface_capacitance_m2_per_F": 1.4, "added_oxide_thickness_A": 0.5}, "bulk_crystal": {"method": "The dielectric response of the film's bulk crystal in r²SCAN+rVV10, along the film's normal, at 0 K and in a fixed cell", "program": "our DFT code", "known_error": "Against measurements, the electronic value was 5% too high on average (41 crystals). The static one was a median of 5% off (43), but up to 60% too high where a mode is soft, and over three times too high in rutile.", "pressure_at_this_lattice_GPa": 0.4, "static_permittivity": 21.1, "electronic_permittivity": 5.02}, "structure": {"about": "As relaxed above. The first 84 atoms are the film's.", "cell_in_the_plane_A": [[6.754, 0.0], [0.0, 7.6]], "symbols": "O Te Te O O O O O O O Te Te Te Te O O O O O O O O Te Te Te Te O O O O O O O O Te Te Te Te O O O O O O O O Te Te Te Te O O O O O O O O Te Te Te Te O O O O O O O O Te Te Te Te O O O O O O O Te Te O Si Ni Si Si Ni Si Si Ni Si Si Ni Si Si Ni Si Si Ni Si Si Ni Si Si Ni Si Si Ni Si Si Ni Si Si Ni Si Si Ni Si Si Ni Si Si Ni Si Si Ni Si Si Ni Si", "positions_A": "2.25 2.58 42.97; 0.77 1.95 42.17; 3.41 7.42 42.10; 1.51 0.18 41.78; 4.29 1.01 40.99; 3.45 5.87 41.09; 6.88 5.18 40.21; 1.01 2.36 40.32; 5.23 3.10 39.46; 2.55 4.09 39.19; 7.22 3.81 39.06; 4.04 1.76 38.90; 3.72 5.53 38.99; 7.23 7.40 38.78; 2.53 6.96 38.69; 5.19 0.34 38.43; 0.98 1.19 37.58; 6.90 6.00 37.56; 3.52 5.19 36.90; 4.30 2.34 36.93; 1.83 3.22 36.01; 5.92 4.18 35.91; 3.87 3.75 35.72; 0.65 1.79 35.61; 7.09 5.60 35.49; 3.87 -0.07 35.39; 5.92 7.05 35.19; 1.84 0.42 35.06; 4.32 1.34 34.20; 3.51 6.09 34.22; 6.73 5.18 33.47; 0.80 2.35 33.53; 5.11 3.27 32.52; 2.45 4.24 32.63; 0.41 3.74 32.32; 3.93 1.84 32.18; 3.63 5.64 32.15; 0.40 -0.03 32.01; 2.46 7.09 31.85; 5.12 0.46 31.67; 0.86 1.36 30.82; 6.80 6.14 30.83; 3.22 5.18 30.13; 4.03 2.34 30.11; 1.61 3.30 29.12; 5.69 4.26 29.30; 3.67 3.78 28.95; 0.43 1.87 28.79; 6.86 5.65 28.76; 3.63 -0.03 28.62; 5.68 7.10 28.47; 1.61 0.48 28.27; 4.10 1.37 27.42; 3.29 6.14 27.44; 6.40 5.15 26.77; 0.48 2.37 26.76; 4.81 3.30 25.69; 2.15 4.28 25.90; 0.12 3.79 25.55; 3.63 1.85 25.46; 3.33 5.65 25.37; 0.09 -0.01 25.25; 2.16 7.11 25.10; 4.80 0.49 24.88; 0.56 1.41 24.11; 6.49 6.15 24.10; 2.85 5.17 23.33; 3.60 2.35 23.30; 1.24 3.29 22.15; 5.35 4.26 22.52; 3.36 3.80 22.12; 0.02 1.85 22.00; 6.56 5.64 21.98; 3.23 0.13 22.09; 5.37 7.06 21.72; 1.29 0.48 21.63; 3.81 1.31 20.75; 3.01 6.47 20.62; 6.22 5.07 19.99; 6.56 2.23 20.02; 3.22 5.78 18.27; 0.62 3.75 19.13; 4.08 7.33 19.17; 2.93 1.05 18.31; 2.14 7.30 6.00; 4.38 7.30 6.75; 3.24 1.60 7.44; 4.36 7.30 9.03; 3.21 1.60 9.79; 2.07 7.30 10.56; 3.19 1.60 12.13; 2.04 7.30 12.87; 4.29 7.30 13.56; 2.01 7.30 15.26; 4.28 7.30 15.78; 3.09 1.52 16.70; 2.14 3.50 6.00; 4.38 3.50 6.75; 3.24 5.40 7.44; 4.36 3.50 9.03; 3.21 5.40 9.80; 2.07 3.50 10.56; 3.19 5.40 12.13; 2.05 3.50 12.88; 4.29 3.49 13.67; 2.00 3.50 15.32; 4.23 3.47 15.93; 3.15 5.44 16.66; 5.52 1.60 6.00; 1.00 1.60 6.75; 6.61 3.50 7.44; 0.98 1.59 9.02; 6.60 3.50 9.78; 5.46 1.60 10.53; 6.58 3.50 12.11; 5.43 1.61 12.82; 0.90 1.61 13.64; 5.40 1.59 15.21; 0.85 1.61 15.89; 6.44 3.49 16.69; 5.52 5.40 6.00; 1.00 5.40 6.75; 6.61 7.30 7.44; 0.98 5.40 9.02; 6.59 7.29 9.79; 5.46 5.39 10.54; 6.57 7.29 12.12; 5.43 5.38 12.85; 0.90 5.39 13.64; 5.40 5.39 15.24; 0.87 5.40 15.90; 6.48 7.30 16.66"}, "notes_on_the_results": {"warnings": ["At the interface, 1 O of the film's atoms lost at least half of their bonds within it."]}, "run_times": ["structure search with the learned potential PET-MAD and D3 (132 atoms): 574 s on 16 vCPUs (AMD EPYC).", "r²SCAN+rVV10 relaxation of the stack in our DFT code (132 atoms): 2,536 s on 16 vCPUs (AMD EPYC).", "r²SCAN+rVV10 gating of the stack with frozen ions in our DFT code, 2 runs (132 atoms): 470 to 472 s each on 32 vCPUs (AMD EPYC).", "r²SCAN+rVV10 gating of the stack with relaxed ions in our DFT code (132 atoms): 5,438 s on 60 vCPUs (Intel Xeon).", "r²SCAN+rVV10 dielectric response of the bulk crystal in our DFT code (12 atoms): 99 s on 16 vCPUs (AMD EPYC)."]}